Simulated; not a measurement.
{"formula": "CaAu11Sn", "space_group": "C2/m", "property": "relaxed structure and formation energy", "method": {"name": "r²SCAN", "program": "dft", "known_error": "On alloys and other crystals with few anions or none in our tests, it missed measured formation enthalpies by 0.05 eV per atom and volumes by 1.5% on average. Its competing phases and elements may have used any of our builds. Put on one zero, their energies agreed within 0.13 meV per atom in nine of ten, but about one magnetic run in fifty ended in another state."}, "notes": ["A learned potential took the relaxation's first steps, and DFT finished it. No distortion of lower symmetry was looked for, except any that an order of spins or orbitals brings, so the crystal may be unstable against one.", "The values with spin–orbit coupling rest on a further run, with no atom moved. All the others leave it out.", "The hull is built from a list of measured and predicted phases of these elements, in the same method. Most of those were relaxed by a learned potential and then loosely by DFT, which in a few left the potential's cell as it was.", "In our tests the cohesive energies of 22 transition metals missed by 0.4 eV per atom on average, and a compound carries its elements' errors in proportion.", "The states at the Fermi level are averaged over about 0.1 eV.", "A label such as Au1 counts that element's sites, in the structure's order.", "The formation energy is relative to fcc Ca, fcc Au and grey Sn.", "Our list of phases has no other structure of this formula, so none was compared.", "r²SCAN puts grey tin, the reference for Sn, about 0.1 eV per atom too far below white tin, the metal (against the real difference in Mehl et al., arXiv:2010.07168). So a metal's formation energy can be about 0.1 eV too high for each Sn atom, as our fit to measured intermetallics also finds, with a wide scatter. That changes its energy above the hull only where elemental Sn is a competing phase."], "values": {"formation_energy_eV_per_atom": -0.177, "energy_above_hull_meV_per_atom": 53, "cohesive_energy_eV_per_atom": 3.48, "band_gap_eV": 0.0, "states_at_fermi_level_per_eV_per_atom": 0.27, "unenhanced_sommerfeld_coefficient_mJ_per_K2_per_mol_of_atoms": 0.63, "density_g_per_cm3": 15.21, "volume_Å3_per_atom": 19.53, "magnetic_order": "none", "formation_energy_with_spin_orbit_eV_per_atom": -0.174, "band_gap_with_spin_orbit_eV": 0.0, "states_at_fermi_level_with_spin_orbit_per_eV_per_atom": 0.28, "dimensions_of_bonding": 3, "is_polar": false, "nearest_neighbours_Å": {"Au–Au": 2.75, "Au–Sn": 2.78, "Ca–Au": 3.3}, "neighbours": {"Ca": "18 Au at 3.30 to 3.75 Å", "Au1": "2 Sn at 2.80 Å, 8 Au (4 at 2.85 and 4 at 2.87 Å) and 2 Ca at 3.75 Å", "Au2": "10 Au at 2.75 to 2.93 Å and 2 Ca at 3.52 Å [icosahedron]", "Au3": "9 Au at 2.75 to 3.28 Å, 1 Sn at 2.78 Å and 2 Ca at 3.45 and 3.47 Å [distorted icosahedron]", "Au4": "11 Au at 2.85 to 3.45 Å, 1 Sn at 2.95 Å and 1 Ca at 3.30 Å", "Sn": "10 Au (4 at 2.78, 2 at 2.80 and 4 at 2.95 Å)"}, "shortest_distances_of_other_pairs_Å": {"Ca–Sn": 3.81}, "lowest_mixture_of_other_formulas": [{"formula": "CaAu6", "space_group": "C2/c", "share_of_atoms": 0.538, "formation_energy_eV_per_atom": -0.388, "structure_is_from": "OQMD"}, {"formula": "Au", "share_of_atoms": 0.308}, {"formula": "AuSn", "space_group": "P6_3/mmc", "share_of_atoms": 0.154, "formation_energy_eV_per_atom": -0.13, "structure_is_from": "the Materials Project"}], "energy_above_that_mixture_meV_per_atom": 53}, "structure": {"cell": {"a": 5.599, "b": 12.907, "c": 7.503, "beta": 110.54}, "sites": [["Ca", "2a", 0, 0, 0], ["Au", "2c", 0, 0, 0.5], ["Au", "4e", 0.25, 0.25, 0], ["Au", "8j", 0.0984, 0.3927, 0.2124], ["Au", "8j", 0.157, 0.1763, 0.3394], ["Sn", "2d", 0, 0.5, 0.5]], "relaxed_in": "r²SCAN", "before_relaxation": {"source": "a calculated one from the Alexandria database", "space_group": "C2/m", "cell": {"a": 5.575, "b": 13.208, "c": 7.533, "beta": 109.63}, "sites": [["Ca", "2a", 0, 0, 0], ["Au", "2c", 0, 0, 0.5], ["Au", "4e", 0.25, 0.25, 0], ["Au", "8j", 0.094, 0.3934, 0.2111], ["Au", "8j", 0.1509, 0.1782, 0.3429], ["Sn", "2d", 0, 0.5, 0.5]]}}, "notes_on_the_results": {"notes": ["No lower state came from starting with parallel spins."]}, "run_times": {"relaxation_and_ground_state": ["The learned potential PET-MAD, first guess at the structure, which DFT may not use (13 atoms): 19 s on 4 vCPUs (Intel Xeon).", "r²SCAN single point, 2 runs (13 atoms): 22 s (45 k-points, spin-polarised) and 34 s (160 k-points, light settings) on 4 vCPUs (Intel Xeon).", "r²SCAN single point, 3 runs (13 atoms): from 10 s (160 k-points, spin-polarised, light settings) to 24 s (384 k-points) on 16 vCPUs, summing to 45 s.", "r²SCAN relaxation, 2 runs (13 atoms): 40 s (160 k-points, 7 steps) and 60 s (384 k-points, 6 steps) on 16 vCPUs.", "r²SCAN single point with band energies (13 atoms, 192 k-points, bands at 294 k-points): 29 s on 16 vCPUs (AMD EPYC).", "r²SCAN single point with density of states (13 atoms, 80 k-points, 640-point k-mesh for the density of states): 14 s on 16 vCPUs (AMD EPYC).", "r²SCAN+SOC single point with density of states (13 atoms, 80 k-points, 640-point k-mesh for the density of states): 74 s on 16 vCPUs (AMD EPYC).", "Together these used 75 vCPU-minutes."]}}